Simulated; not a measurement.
{"formula": "YFe2Al10", "space_group": "Cmcm", "property": "orbital make-up of the electronic states", "method": {"name": "r²SCAN, with Löwdin's projections of the states", "program": "our DFT code", "known_error": "In our tests on 61 crystals, our DFT code and VASP agreed within 0.05 eV on a centre and 1 point on a share nine times in ten, but another choice of orbitals often changes a share by 10 to 60% of itself, and typically moves a centre by 0.1 eV, or by 0.3 for an early metal's d and 0.7 for a metal's p."}, "notes": ["Our DFT code projects the states on free atoms' orbitals, made orthogonal by Löwdin's method, and our own script averages over energy, so counts and shares are approximate.", "A shell's centre is the mean energy of the middle 80% of its filled states, over all its element's atoms, and its marks are the means around their 10% and 90% points. Its count includes its share of the bonds, so a formally empty shell has one too.", "Energies are from the Fermi level, and states are counted down to −12 eV, or −17 for Y 4d and Al 3p. A shell may have gaps between its marks, so its centre is a mean and needn't be a level. Weight in a distant band can pull a mark far out, and the centre too.", "Densities of states are of both spins, and are converged to about 5%, except beside narrow peaks and in dips. Those at the Fermi level are averaged over about 0.1 eV, so beside a steep edge they take in its tail.", "The rest of the states lies in shells that aren't named, such as most elements' outer s, or in no orbital, as between the atoms. Most metals' empty p shells aren't projected on, so their neighbours' counts and shares take in part of that weight.", "The d shell of Y is wide enough to take in part of the neighbours' states, so its weight in the filled states and at the Fermi level can be too high."], "caution": "The crystal's structure or ground state is in some doubt; see the notes after the results.", "structure": {"cell": {"a": 8.882, "b": 10.086, "c": 8.914}, "sites": [["Y", "4c", 0, 0.1251, 0.25], ["Fe", "8d", 0.25, 0.25, 0], ["Al", "8e", 0.2275, 0, 0], ["Al", "8f", 0, 0.1596, 0.5973], ["Al", "8f", 0, 0.3755, 0.0506], ["Al", "8g", 0.1506, 0.6288, 0.25], ["Al", "8g", 0.228, 0.3603, 0.25]], "relaxed_in": "r²SCAN", "starting_structure": "a calculated one from the Materials Project"}, "values": {"filled_shells": {"Y 4d": {"electrons_per_atom": 2.3, "centre_eV": -2.6, "lower_mark_eV": -6.3, "upper_mark_eV": -0.5}, "Fe 3d": {"electrons_per_atom": 7.2, "centre_eV": -1.58, "lower_mark_eV": -3.4, "upper_mark_eV": -0.4}, "Al 3p": {"electrons_per_atom": 2.2, "centre_eV": -4.02, "lower_mark_eV": -8.3, "upper_mark_eV": -0.9}}, "states_at_the_fermi_level_per_eV_per_atom": 0.28, "mean_states_per_eV_per_atom_in_ranges_from_the_fermi_level": {"−1.5 to 0 eV": 0.68, "−0.3 to 0 eV": 0.46, "0 to 0.3 eV": 0.21, "0 to 1.5 eV": 0.37}, "shares_at_the_fermi_level_percent": {"Al 3p": 38, "Fe 3d": 37, "Y 4d": 9, "the rest": 16}, "states_at_the_fermi_level_per_eV_per_atom_of_its_element": {"Y 4d": 0.34, "Fe 3d": 0.68, "Al 3p": 0.14}}, "ground_state": {"method": "r²SCAN", "program": "our DFT code", "energy_above_hull_meV_per_atom": 0, "magnetic_order": "antiferromagnetic"}, "notes_on_the_results": {"notes": ["Within 1.5 eV of the Fermi level the density of states, per eV and atom and averaged over about 0.1 eV, is highest (1.01) at −1.25 eV. It stays above half of that from −2.43 to −0.18 eV. Within 1.5 eV of the Fermi level it is lowest (0.20) at +0.15 eV.", "The remaining notes are on the crystal's structure and ground state.", "Only some starts reach its moments, and DFT often gives such a metal moments that the real one lacks, so this one's may not be real."]}, "run_times": {"this_property": ["Our DFT code, r²SCAN single point with density of states (52 atoms, 4×4×4 k-mesh, 448-point k-mesh for the density of states, spin-polarised): 19 min on 16 vCPUs (AMD EPYC)."]}}